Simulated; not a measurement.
{"material": "amorphous SiO₂/largely crystalline HfO₂ with an oxide layer of 75% V and 25% Ti", "family": "dipole layers between amorphous silica and largely crystalline hafnia", "design": {"dopant": "V", "codopant": "Ti", "share": 25}, "added_cations_1e14_per_cm2": {"Ti": 1.81, "V": 5.44}, "method": "Learned potentials made this structure. NEP89 quenched the two films, and PET-MAD relaxed them, and then, with every mass set to 25 u, melted the middle of the stack at 5000 K, held it at 3200 K for 4.5 ps, cooled it to 1400 K in 9 ps and then to 100 K, and relaxed it. r²SCAN at 500 eV (PAW, Γ point, dipole correction) then relaxed it for up to 12 steps, towards 0.12 eV/Å. Atoms tagged 0 stayed where the potentials put them, and those tagged 2 moved as one body. The undoped stacks' and crystalline oxides' values were calculated beforehand in the DFT code, with the same PAW files. A threshold shift is the vacuum step of a blank, which is the same stack with a layer of HfO₂, less this stack's.", "check_against_measurements": "This method missed its check: for six elements, differences between mean shifts were 0.32 V off, where 0.25 was allowed and predicting no change gives 0.44. That supports a large change's direction, and not its size. The other quantities are unchecked. Measured with Ti alone, in other stacks: about +0.25 V for 1 nm of its oxide (Maeng et al., Applied Physics Letters 96, 082905, 2010). No measured shift was compared for V.", "limits": "There is no silicon channel, gate metal or fixed charge, and the layer was put at the interface by hand. The potentials have no explicit long-range electrostatics. PET-MAD's energies favour large dipoles more than r²SCAN's do, so it probably exaggerates differences between layers. The slab's free faces can set its gap. The melt's height is fixed by an assumed volume for each oxide, which the added thickness mostly repeats.", "note": "This is one small glass. Its step scatters from glass to glass by 0.6 to 1.2 V, depending on the layer, so only the mean of many is a prediction. A state's shares are as the DFT code divides it among the atoms, and another division would give other shares.", "zero_of_the_shifts": "The blank only adds HfO₂ to HfO₂, which should shift nothing, yet its vacuum step lies 0.26 ± 0.05 V from that of the stack with no layer, for an unknown cause. So the zero of these shifts is unsure by about that much, and those from the blank were mostly more negative than the measured ones. This layer's mean shift is negative from the blank and positive from the stack with no layer, so the calculation doesn't show which way it moves a threshold.", "threshold_shift_of_all_cells_V": {"mean": -0.222, "standard_error": 0.061, "cells": 125, "mean_from_the_stack_with_no_layer": 0.061}, "r2SCAN": {"vacuum_step_hafnia_less_silica_eV": -0.554, "slab_gap_eV": 1.856, "highest_filled_state_shares": {"O": 0.95, "Si": 0.0, "Hf": 0.05, "Ti": 0.0, "V": 0.0}, "lowest_empty_state_shares": {"O": 0.27, "Si": 0.0, "Hf": 0.01, "Ti": 0.01, "V": 0.7}, "threshold_shift_V": -1.445, "largest_force_left_eV_per_angstrom": 0.112, "dopants": {"Ti": {"effective_coordination_number": 3.89, "oxygen_bond_angstrom": 1.815, "share_of_its_oxygens_on_Si": 0.38, "share_of_its_oxygens_on_Hf": 0.38}, "V": {"effective_coordination_number": 3.78, "oxygen_bond_angstrom": 1.707, "share_of_its_oxygens_on_Si": 0.19, "share_of_its_oxygens_on_Hf": 0.48}}, "Si_O_Si_bridges": 44, "oxygens_on_one_Si": 8, "O_O_bonds": 0}, "HSE06_on_that_structure": {"vacuum_step_hafnia_less_silica_eV": -0.594, "slab_gap_eV": 2.954}, "structure_from_the_learned_potentials": {"cell_angstrom": [10.5, 10.5, 30.0], "elements": "O O O O Si O O Si O O O Si O O Si O O Si O O O O O O O O O O Si O Si O Si O O Si O Si O O O O Si O Si O O Si O O Si Si Si O O Si O O O O O Si Si O Si Si O Si Si Si O O O O O O O O O O O Hf Hf O Hf Hf O O O O O O O O O O O O O Hf O Hf O Hf O O O Hf O O O O Hf O O O O O Hf O Hf O Hf Hf Hf Hf Hf Hf Hf Hf O O O Hf Hf O O Hf O O O Hf O Hf Ti O O V V O O O V O O Ti V O O O O O O O O V O O O O V", "tags": "101111010100111100110011010010011000100010010101010101110000000101001001112111112221212111222121222222121211122211112212112111112122122222221112111111111111111111111111111", "positions_angstrom": [[1.154, 1.981, 9.947], [8.316, 8.392, 5.527], [3.136, 0.396, 13.074], [0.794, 10.395, 12.092], [1.64, 0.049, 13.446], [8.452, 4.74, 12.692], [6.318, 6.711, 5.349], [4.521, 0.708, 12.36], [1.421, 1.264, 5.603], [6.734, 0.55, 10.252], [6.534, 1.057, 6.028], [5.37, 5.598, 6.041], [4.988, 9.017, 10.165], [4.282, 5.105, 9.727], [8.731, 8.506, 11.458], [10.346, 2.77, 12.165], [9.181, 1.003, 5.669], [1.27, 0.757, 8.9], [8.333, 9.892, 12.199], [9.268, 1.062, 10.43], [0.269, 9.429, 5.804], [5.67, 9.144, 5.836], [7.994, 7.293, 12.224], [3.243, 7.425, 9.17], [2.613, 5.385, 7.644], [6.505, 5.313, 11.101], [7.86, 4.992, 8.205], [8.038, 2.604, 7.386], [4.884, 5.412, 11.221], [3.978, 0.631, 5.804], [2.709, 4.539, 6.26], [8.987, 5.959, 10.319], [3.801, 8.022, 10.579], [3.137, 3.019, 6.557], [5.168, 0.045, 8.101], [8.206, 8.943, 8.428], [1.18, 9.806, 9.577], [0.126, 0.5, 6.186], [1.202, 4.577, 5.667], [2.591, 0.856, 7.973], [6.903, 8.246, 15.283], [9.595, 8.329, 7.849], [6.825, 8.054, 6.11], [4.483, 6.943, 11.545], [2.78, 1.459, 6.472], [4.288, 0.868, 10.733], [8.992, 4.563, 5.865], [7.951, 5.808, 11.577], [10.44, 6.802, 5.875], [5.101, 2.062, 13.005], [10.389, 5.257, 6.348], [1.07, 9.197, 11.055], [3.793, 6.082, 8.484], [0.983, 1.215, 14.27], [9.508, 3.555, 9.802], [7.946, 0.695, 11.299], [3.939, 5.173, 5.372], [8.042, 10.459, 7.862], [7.034, 8.044, 7.739], [0.086, 0.824, 7.799], [4.993, 6.322, 7.441], [9.786, 8.22, 6.234], [7.77, 4.099, 6.855], [8.109, 8.739, 9.988], [9.235, 4.966, 9.074], [5.284, 0.034, 9.727], [6.305, 4.276, 6.197], [5.329, 0.082, 6.478], [10.221, 2.362, 10.579], [7.97, 1.132, 6.75], [10.423, 5.112, 7.982], [2.509, 8.555, 11.389], [8.344, 5.471, 15.481], [4.359, 0.164, 21.095], [5.686, 7.128, 24.597], [4.298, 3.495, 21.013], [1.947, 4.196, 20.515], [0.337, 5.686, 18.446], [10.323, 9.08, 18.871], [1.466, 9.311, 16.952], [8.449, 1.876, 22.835], [1.729, 8.873, 24.223], [4.315, 0.125, 23.124], [3.906, 1.827, 19.181], [9.562, 3.627, 23.124], [0.826, 8.757, 20.613], [5.727, 5.371, 22.641], [3.048, 5.407, 18.284], [8.293, 5.195, 19.382], [6.126, 3.882, 15.014], [8.128, 7.123, 24.649], [2.876, 0.124, 24.648], [3.2, 5.375, 22.836], [4.54, 9.376, 18.623], [0.435, 7.126, 24.595], [0.716, 2.268, 19.194], [5.686, 3.624, 24.599], [0.478, 8.873, 22.638], [2.876, 3.624, 24.651], [1.728, 5.374, 24.223], [8.127, 0.124, 24.648], [6.981, 8.873, 24.225], [4.75, 10.249, 15.675], [1.729, 1.872, 24.223], [9.821, 7.247, 20.982], [0.477, 5.375, 22.637], [9.769, 3.784, 20.969], [8.081, 1.248, 16.751], [4.353, 7.234, 21.004], [3.199, 1.876, 22.835], [8.451, 8.874, 22.834], [8.448, 5.375, 22.833], [3.598, 5.454, 20.311], [6.734, 10.498, 20.269], [1.86, 6.916, 20.439], [9.63, 10.185, 21.029], [8.127, 3.626, 24.651], [5.727, 1.866, 22.641], [8.399, 9.604, 19.609], [0.476, 1.865, 22.639], [1.526, 2.251, 15.817], [6.213, 1.29, 17.594], [6.979, 1.872, 24.225], [5.29, 8.95, 20.403], [0.589, 0.44, 18.271], [0.289, 5.525, 20.532], [8.929, 3.026, 19.335], [5.582, 1.81, 20.492], [4.314, 3.626, 23.127], [2.318, 2.125, 20.418], [2.876, 7.124, 24.649], [5.727, 8.872, 22.641], [5.623, 5.54, 19.622], [9.565, 0.125, 23.122], [6.979, 5.374, 24.226], [3.199, 8.874, 22.834], [0.436, 3.626, 24.593], [4.314, 7.126, 23.124], [5.686, 0.125, 24.597], [0.435, 0.125, 24.595], [3.21, 3.031, 14.927], [4.404, 0.483, 17.545], [7.03, 7.89, 19.696], [9.565, 7.125, 23.122], [4.635, 3.488, 13.952], [5.555, 10.045, 12.84], [7.386, 0.518, 15.031], [7.01, 6.147, 18.929], [1.057, 8.354, 15.716], [1.178, 4.104, 16.54], [10.318, 8.205, 11.289], [4.353, 4.575, 12.488], [8.858, 3.083, 13.056], [7.226, 2.755, 20.122], [1.686, 6.765, 16.099], [6.103, 9.865, 14.605], [7.332, 4.464, 16.177], [9.828, 8.29, 15.585], [2.401, 1.122, 17.158], [10.261, 1.294, 16.616], [1.754, 0.044, 20.054], [8.947, 0.999, 18.767], [8.238, 3.261, 17.293], [7.737, 1.961, 12.317], [1.616, 9.091, 14.24], [8.22, 8.251, 16.382], [6.455, 5.394, 17.316], [8.982, 2.846, 14.646], [8.072, 9.671, 17.364], [8.184, 7.132, 17.558], [1.607, 5.496, 17.375]]}, "structure_after_r2SCAN": {"cell_angstrom": [10.5, 10.5, 30.0], "elements": "O O O O Si O O Si O O O Si O O Si O O Si O O O O O O O O O O Si O Si O Si O O Si O Si O O O O Si O Si O O Si O O Si Si Si O O Si O O O O O Si Si O Si Si O Si Si Si O O O O O O O O O O O Hf Hf O Hf Hf O O O O O O O O O O O O O Hf O Hf O Hf O O O Hf O O O O Hf O O O O O Hf O Hf O Hf Hf Hf Hf Hf Hf Hf Hf O O O Hf Hf O O Hf O O O Hf O Hf Ti O O V V O O O V O O Ti V O O O O O O O O V O O O O V", "tags": "101111010100111100110011010010011000100010010101010101110000000101001001112111112221212111222121222222121211122211112212112111112122122222221112111111111111111111111111111", "positions_angstrom": [[1.155, 2.01, 9.925], [8.316, 8.392, 5.527], [3.069, 0.809, 12.866], [0.774, 10.462, 12.216], [1.685, 0.362, 13.49], [8.479, 4.836, 12.656], [6.318, 6.711, 5.349], [4.538, 1.087, 12.326], [1.421, 1.264, 5.603], [6.77, 0.597, 10.212], [6.534, 1.057, 6.028], [5.37, 5.598, 6.041], [4.765, 9.298, 10.252], [4.268, 5.132, 9.734], [8.676, 8.584, 11.481], [10.35, 2.839, 12.168], [9.181, 1.003, 5.669], [1.27, 0.757, 8.9], [8.26, 9.964, 12.215], [9.291, 1.082, 10.461], [0.269, 9.429, 5.804], [5.67, 9.144, 5.836], [7.936, 7.348, 12.196], [3.278, 7.462, 9.146], [2.613, 5.385, 7.644], [6.507, 5.33, 11.084], [7.86, 4.992, 8.205], [8.038, 2.604, 7.386], [4.897, 5.533, 11.188], [3.978, 0.631, 5.804], [2.709, 4.539, 6.26], [8.99, 5.998, 10.288], [3.744, 8.12, 10.563], [3.137, 3.019, 6.557], [5.168, 0.045, 8.101], [8.206, 8.943, 8.428], [1.186, 9.86, 9.673], [0.126, 0.5, 6.186], [1.202, 4.577, 5.667], [2.591, 0.856, 7.973], [6.733, 8.926, 15.449], [9.595, 8.329, 7.849], [6.825, 8.054, 6.11], [4.611, 7.097, 11.434], [2.78, 1.459, 6.472], [4.42, 1.257, 10.683], [8.992, 4.563, 5.865], [7.942, 5.879, 11.535], [10.44, 6.802, 5.875], [5.128, 2.389, 13.082], [10.389, 5.257, 6.348], [1.041, 9.268, 11.169], [3.793, 6.082, 8.484], [1.041, 1.526, 14.335], [9.495, 3.564, 9.81], [7.937, 0.767, 11.3], [3.939, 5.173, 5.372], [8.042, 10.459, 7.862], [7.034, 8.044, 7.739], [0.086, 0.824, 7.799], [4.993, 6.322, 7.441], [9.786, 8.22, 6.234], [7.77, 4.099, 6.855], [8.095, 8.77, 9.988], [9.235, 4.966, 9.074], [5.264, 0.219, 9.728], [6.305, 4.276, 6.197], [5.329, 0.082, 6.478], [10.237, 2.388, 10.588], [7.97, 1.132, 6.75], [10.423, 5.112, 7.982], [2.438, 8.511, 11.436], [8.21, 6.134, 15.334], [4.208, 1.066, 21.174], [5.521, 8.022, 24.684], [4.184, 4.377, 21.086], [1.823, 5.023, 20.723], [0.022, 5.87, 18.588], [10.192, 9.946, 18.968], [1.238, 10.109, 16.99], [8.283, 2.77, 22.922], [1.563, 9.767, 24.31], [4.15, 1.018, 23.211], [3.864, 2.681, 19.23], [9.397, 4.52, 23.211], [0.66, 9.606, 20.702], [5.562, 6.265, 22.728], [2.78, 6.01, 18.393], [7.992, 6.08, 19.405], [6.064, 4.44, 15.059], [7.963, 8.016, 24.736], [2.711, 1.018, 24.735], [3.034, 6.268, 22.923], [4.439, 10.253, 18.689], [0.27, 8.02, 24.682], [0.683, 3.112, 19.273], [5.521, 4.518, 24.686], [0.313, 9.766, 22.725], [2.711, 4.518, 24.738], [1.563, 6.268, 24.31], [7.962, 1.017, 24.734], [6.815, 9.767, 24.312], [4.594, 11.013, 15.719], [1.563, 2.766, 24.31], [9.699, 8.085, 21.068], [0.311, 6.268, 22.724], [9.553, 4.662, 21.026], [8.012, 2.048, 16.698], [4.179, 8.133, 21.086], [3.034, 2.769, 22.922], [8.285, 9.767, 22.921], [8.283, 6.269, 22.92], [3.44, 6.33, 20.402], [6.594, 11.397, 20.352], [1.701, 7.743, 20.384], [9.469, 11.051, 21.094], [7.962, 4.519, 24.738], [5.561, 2.76, 22.728], [8.252, 10.543, 19.641], [0.311, 2.759, 22.726], [1.441, 2.8, 15.778], [6.157, 2.109, 17.501], [6.814, 2.766, 24.312], [5.148, 9.842, 20.487], [0.493, 1.287, 18.386], [0.176, 6.345, 20.654], [8.836, 3.97, 19.311], [5.488, 2.719, 20.596], [4.148, 4.519, 23.214], [2.262, 2.964, 20.508], [2.711, 8.017, 24.736], [5.562, 9.766, 22.728], [5.356, 6.515, 19.536], [9.4, 1.019, 23.209], [6.814, 6.268, 24.312], [3.034, 9.768, 22.921], [0.271, 4.52, 24.68], [4.149, 8.02, 23.211], [5.521, 1.019, 24.684], [0.27, 1.018, 24.682], [3.19, 3.468, 14.915], [4.34, 1.335, 17.589], [6.867, 8.802, 19.661], [9.4, 8.018, 23.209], [4.638, 3.856, 13.99], [5.506, 10.41, 12.88], [7.296, 1.1, 15.066], [6.794, 7.067, 18.876], [0.908, 9.028, 15.844], [1.191, 4.733, 16.427], [10.264, 8.302, 11.358], [4.266, 4.816, 12.475], [8.856, 3.196, 13.037], [7.104, 3.625, 20.036], [1.313, 7.457, 16.464], [5.952, 10.5, 14.706], [7.185, 5.257, 16.172], [9.701, 9.113, 15.492], [2.313, 1.872, 17.242], [10.208, 2.075, 16.658], [1.632, 0.882, 20.161], [8.859, 1.902, 18.78], [8.143, 4.104, 17.225], [7.752, 2.055, 12.304], [1.795, 9.484, 14.403], [8.146, 9.092, 16.408], [6.334, 6.315, 17.238], [8.975, 3.104, 14.646], [8.022, 10.508, 17.408], [8.203, 7.953, 17.557], [1.345, 6.005, 17.506]]}, "run_times": ["melt and quench of 2 cells with the learned potential PET-MAD, 64 runs (171 atoms): 2,806 to 5,474 s each on 4 vCPUs (AMD EPYC, Intel Xeon).", "r²SCAN relaxation, 127 runs (171 atoms): 115 to 875 s each on 16 vCPUs (AMD EPYC, Intel Xeon).", "HSE06 single point, 4 runs (171 atoms): 516 to 1,240 s each on 16 vCPUs (AMD EPYC, Intel Xeon)."]}